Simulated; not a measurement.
{"formula": "YAgP2S6", "space_group": "P-31c", "property": "electric field gradients and quadrupole couplings", "method": {"name": "r²SCAN+rVV10", "program": "dft", "known_error": "In our tests on 74 crystals, 83 quadrupole couplings of various elements lay typically 10% from the measured ones, and within 25% four times in five, though small ones can be far off."}, "notes": ["The gradients are for atoms at rest. Vzz is the tensor's principal value of largest size. A coupling is the size of eQVzz/h, for the isotope's tabulated quadrupole moment Q (Stone, IAEA, INDC(NDS)-0833, 2021).", "The remaining notes are on the crystal's structure and ground state.", "r²SCAN+rVV10 puts Cu's and Ag's filled d levels too high, so such a compound's gap is typically 0.6 to 1.1 eV too narrow, and can close."], "values": {"sites": {"Ag": {"Vzz_1e21_V_per_m2": -2.31, "asymmetry": 0.0}, "Y": {"Vzz_1e21_V_per_m2": -2.68, "asymmetry": 0.0}, "P": {"Vzz_1e21_V_per_m2": -0.64, "asymmetry": 0.0}, "S": {"Vzz_1e21_V_per_m2": 17.5, "asymmetry": 0.15, "Vzz_axis": "towards a neighbouring P", "isotope": "33S", "quadrupole_coupling_size_MHz": 29.3, "highest_NQR_line_MHz": 14.7}}}, "structure": {"cell": {"a": 6.312, "c": 13.005}, "sites": [["Ag", "2c", "1/3", "2/3", 0.25], ["Y", "2a", 0, 0, 0.25], ["P", "4f", "1/3", "2/3", 0.664], ["S", "12i", 0.0289, 0.3555, 0.6193]], "relaxed_in": "r²SCAN+rVV10", "starting_structure": "a guess, made by putting other elements into another crystal's structure, and relaxing or resizing it with learned potentials"}, "ground_state": {"method": "r²SCAN+rVV10", "program": "dft", "energy_above_hull_meV_per_atom": 3, "magnetic_order": "none"}, "notes_on_the_results": {"notes": ["Among the atoms of S, Vzz lies along 6 different directions.", "By Löwdin's projections, S's p orbital along the axis of Vzz holds 1.18 electrons, and the two across it 1.70 each on average. These counts move charge from anions to cations, so they compare only between sites with like neighbours, and to about 0.03 electron. In our tests such counts followed large changes of a gradient, but not always those of about 10%."]}, "run_times": {"this_property": ["r²SCAN+rVV10 single point with electric field gradients (20 atoms, 108 k-points): 10 s on 16 vCPUs (AMD EPYC).", "r²SCAN+rVV10 single point (20 atoms, 108 k-points): 12 s on 16 vCPUs (AMD EPYC).", "Together these used 5.9 vCPU-minutes."]}}